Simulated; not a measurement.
{"formula": "MgO", "crystal": "MgO", "space_group": "Fm-3m", "property": "how much a point defect lowers the lattice thermal conductivity", "of": {"defect": "Se on O's site", "site": "4b (0.5, 0.5, 0.5)", "charge": 0, "unpaired_electrons": 0, "guest's_distance_from_that_site_in_r²SCAN_Å": 0.0, "masses_amu": {"Se": 79.0, "O": 16.0}, "1e20_per_cm3_as_percent_of_the_atoms": 0.092}, "series": ["Defects on O's site in MgO, at a charge of 0, as scatterers of heat", "Se on O's site in MgO, at each charge, as a scatterer of heat", "Se on O's site in different crystals, at a charge of 0, as a scatterer of heat"], "method": {"programs": "VASP 6.6.1 for the forces, phono3py 4.13 for three-phonon scattering and the Boltzmann equation, FourPhonon 1.3 for four-phonon scattering, and our own scripts for the sum over the three lowest branches, isotope scattering (by Tamura's formula), relaxations, force constants and T-matrix", "steps": ["The defect's spin and starting structure were taken from a separate search of ours in VASP, among several structures. By that search's energies in r²SCAN, set against HSE06's band edges, this is its stable charge for Fermi levels from 1.3 to 6.54 eV above the valence-band top, in a gap of 6.54 eV.", "It was relaxed in r²SCAN in supercells of 64 and 216 sites, and from r²SCAN's structure in HSE06 and in PBEsol in 64, each at that method's own lattice constants. Since one k-point can distort a defect in the small supercell, r²SCAN relaxed it there with 4 symmetric ones, and the force that one alone then leaves was taken out of the other two methods' relaxations. Its distances and stretching constants are given for the large supercell in r²SCAN, and for the small one in the other two.", "In each of those, force constants were calculated for the guest and its first neighbours, and for any far-moved or spin-bearing atoms and their neighbours, by moves of ±0.02 Å, with symmetry used for equivalent atoms. In r²SCAN's small supercell that was done for the nearest 19 atoms, out to about the second neighbours, and every method takes the outer ones' part from there. HSE06 and PBEsol take the change from the small supercell to the large one from r²SCAN. Further out, to about 8 Å, the change in the force constants comes from the defect's strain and the pure crystal's third-order constants.", "Each phonon's rate of scattering is the T-matrix's, which holds to all orders for one defect in an endless crystal (after Mingo and others, 2010). It's averaged over the defect's orientations, multiplied by the concentration, and added to the phonon's other rates. A rate that is given for a frequency is a weighted mean over the phonons within about 12% of it, each scaled to it as the fourth power (or within about 20% and as the square, for the pure crystal's). So near a sharp resonance it can be far from the rate at that very frequency. Mass and bonds interfere, so their separate parts don't add up to the whole. A resonance here is a frequency at which one scattering channel's phase shift rises through an odd multiple of π/2, where that channel scatters as strongly as it can. It may be sharp or very broad, and is counted only if the shift goes on by at least 0.1π before it falls back. The shifts are found with the crystal's spectrum smoothed over about 0.2% of its highest frequency, so a resonance that needs a sharper feature of that spectrum, such as a flat band's edge, isn't counted. In 200 tests on coarser grids of frequencies and wavevectors, 96% gave the same result within 3%. In the others the lowest resonance moved by up to 60%, or was found on only one grid.", "The pure crystal was relaxed in each method, at 0 K and with no thermal expansion. HSE06's was relaxed in r²SCAN with the hybrid's change in the forces and stress added, as found in a supercell of 64 atoms.", "Its harmonic force constants come from moving each atom by ±0.02 Å, in r²SCAN in a supercell of 216 atoms. HSE06's and PBEsol's are those, plus the method's own difference from r²SCAN in 64 atoms. Each supercell has one k-point, away from Γ, and a cutoff of 420 eV. The dipoles' long-range part has VASP's Born charges in PBEsol, and the electronic permittivity in r²SCAN from our DFT code. It's multiplied by 1.01 in HSE06 and 0.92 in PBEsol, as fitted to their distant force constants.", "Its third- and fourth-order constants were fitted to the forces in small, randomly shaken supercells, in r²SCAN and in PBEsol. HSE06 has no fit of its own. It takes r²SCAN's, with the third order multiplied by 0.98, the ratio of the two methods' cubic forces in one shaken supercell.", "The conductivity is the lattice's alone, with three-phonon, four-phonon and natural isotope scattering, and is a mean over directions unless one is named. Relaxation times were summed over a mesh of 29,791 wavevectors, except in the three lowest branches, which our own script summed over 6,000 distinct ones that crowd towards Γ. There the three- and four-phonon rates are interpolated, with the three-phonon ones near Γ calculated on meshes two and four times as fine. For longer waves than were calculated, both are taken to fall as the square of the frequency. What the full solution of the Boltzmann equation adds to the relaxation times' result was taken from a mesh of 9,261 wavevectors, and the tunnelling between branches was added."], "known_error": "This method missed our pass mark against measurements at 300 K. For 11 impurities that give few free carriers, r²SCAN's added thermal resistivity is typically off by a factor of 1.6, either way, where the mark was 1.5. The worst three are off by 2.5 to 3, and the conductivity itself typically by 22%. Of 21 pairs of their samples that differ clearly, 15 are in the right order. A twelfth impurity gave no result. No oxide is in that check. The change in the force constants is cut off beyond the nearest atoms, in every method alike. Against r²SCAN's own forces for a frozen sound wave, on ten dopants, that put the bonds' part of the scattering off by about 10% in the middle of the acoustic band, and by a typical factor of 1.5 (2.7 at worst) at the lowest frequencies tested, either way. Against published calculations of 12 defects, r²SCAN's added resistivity is within 40% for nine. For three shallow dopants it's about two to four times smaller than theirs, which we haven't explained."}, "results": {"r²SCAN": {"mean_conductivity_at_300_K_W_per_m_K": {"pure": 50.4, "1e17 per cm³": 50.3, "1e18 per cm³": 50.0, "1e19 per cm³": 47.1, "1e20 per cm³": 34.2, "1e21 per cm³": 15.5}, "defects_per_cm3_that_lower_it_by": {"a tenth": 1.7e+19, "half": 2.8e+20}, "with_1e20_defects_per_cm3": {"fall_at_300_K_percent": 32, "added_thermal_resistivity_at_300_K_m_K_per_kW": 9.4, "conductivity_at_300_K_with_part_of_the_scattering_W_per_m_K": {"the change of mass alone": 41.6, "the change of the bonds alone": 35.5}, "other_conductivities_W_per_m_K": {"at 200 K": {"pure": 81.8, "with_defects": 48.2}, "at 400 K": {"pure": 36.0, "with_defects": 26.8}, "at 600 K": {"pure": 22.3, "with_defects": 18.3}, "with boundaries that limit free paths to 20 nm, at 300 K": {"pure": 19.7, "with_defects": 15.0}, "with boundaries that limit free paths to 100 nm, at 300 K": {"pure": 32.9, "with_defects": 22.3}, "with boundaries that limit free paths to 1000 nm, at 300 K": {"pure": 44.2, "with_defects": 29.1}}, "below_which_half_of_the_heat_is_carried_by_relaxation_times_at_300_K": {"frequency_THz": {"pure": 6.9}, "free_path_nm": {"pure": 33}}, "mean_scattering_rates_of_phonons_at_300_K_per_ns": {"2 THz": {"by_the_defects": 0.74, "by_their_mass_alone": 0.72, "by_their_bonds_alone": 0.21, "in_the_pure_crystal": 55}, "3 THz": {"by_the_defects": 4.3, "by_their_mass_alone": 5.2, "by_their_bonds_alone": 1.5, "in_the_pure_crystal": 140}, "4 THz": {"by_the_defects": 21, "by_their_mass_alone": 31, "by_their_bonds_alone": 7.1, "in_the_pure_crystal": 300}, "6 THz": {"by_the_defects": 170, "by_their_mass_alone": 180, "by_their_bonds_alone": 170, "in_the_pure_crystal": 330}, "8 THz": {"by_the_defects": 190, "by_their_mass_alone": 31, "by_their_bonds_alone": 210, "in_the_pure_crystal": 370}, "12 THz": {"by_the_defects": 240, "by_their_mass_alone": 18, "by_their_bonds_alone": 240, "in_the_pure_crystal": 540}}}, "lowest_resonance": {"frequency_THz": 5.2}, "the_guest's_neighbours": [{"to": "6 Mg", "distance_Å": 2.32, "stretching_constant_eV_per_Å2": 9.8}], "O's_neighbours_in_the_pure_crystal": [{"to": "6 Mg", "distance_Å": 2.1, "stretching_constant_eV_per_Å2": 1.4}], "principal_stiffnesses_against_moving_that_atom_alone_eV_per_Å2": {"Se": [23.8, 23.8, 23.8], "O in the pure crystal": [12.7, 12.7, 12.7]}}, "HSE06": {"mean_conductivity_at_300_K_W_per_m_K": {"pure": 51.2, "1e17 per cm³": 51.2, "1e18 per cm³": 50.8, "1e19 per cm³": 48.0, "1e20 per cm³": 34.8, "1e21 per cm³": 15.7}, "defects_per_cm3_that_lower_it_by": {"a tenth": 1.7e+19, "half": 2.8e+20}, "with_1e20_defects_per_cm3": {"fall_at_300_K_percent": 32, "added_thermal_resistivity_at_300_K_m_K_per_kW": 9.2, "conductivity_at_300_K_with_part_of_the_scattering_W_per_m_K": {"the change of mass alone": 42.3, "the change of the bonds alone": 36.1}, "other_conductivities_W_per_m_K": {"at 200 K": {"pure": 83.3, "with_defects": 49.0}, "at 400 K": {"pure": 36.7, "with_defects": 27.3}, "at 600 K": {"pure": 22.6, "with_defects": 18.6}, "with boundaries that limit free paths to 20 nm, at 300 K": {"pure": 19.8, "with_defects": 15.0}, "with boundaries that limit free paths to 100 nm, at 300 K": {"pure": 33.2, "with_defects": 22.4}, "with boundaries that limit free paths to 1000 nm, at 300 K": {"pure": 44.8, "with_defects": 29.4}}, "below_which_half_of_the_heat_is_carried_by_relaxation_times_at_300_K": {"frequency_THz": {"pure": 6.8}, "free_path_nm": {"pure": 34}}, "mean_scattering_rates_of_phonons_at_300_K_per_ns": {"2 THz": {"by_the_defects": 0.77, "by_their_mass_alone": 0.74, "by_their_bonds_alone": 0.23, "in_the_pure_crystal": 53}, "3 THz": {"by_the_defects": 4.5, "by_their_mass_alone": 5.3, "by_their_bonds_alone": 1.6, "in_the_pure_crystal": 130}, "4 THz": {"by_the_defects": 23, "by_their_mass_alone": 31, "by_their_bonds_alone": 7.7, "in_the_pure_crystal": 290}, "6 THz": {"by_the_defects": 180, "by_their_mass_alone": 170, "by_their_bonds_alone": 200, "in_the_pure_crystal": 330}, "8 THz": {"by_the_defects": 190, "by_their_mass_alone": 30, "by_their_bonds_alone": 200, "in_the_pure_crystal": 370}, "12 THz": {"by_the_defects": 240, "by_their_mass_alone": 19, "by_their_bonds_alone": 240, "in_the_pure_crystal": 540}}}, "lowest_resonance": {"frequency_THz": 5.1}, "the_guest's_neighbours": [{"to": "6 Mg", "distance_Å": 2.3, "stretching_constant_eV_per_Å2": 10.3}], "O's_neighbours_in_the_pure_crystal": [{"to": "6 Mg", "distance_Å": 2.1, "stretching_constant_eV_per_Å2": 1.3}], "principal_stiffnesses_against_moving_that_atom_alone_eV_per_Å2": {"Se": [23.4, 23.4, 23.4], "O in the pure crystal": [12.8, 12.8, 12.8]}}, "PBEsol": {"mean_conductivity_at_300_K_W_per_m_K": {"pure": 50.5, "1e17 per cm³": 50.5, "1e18 per cm³": 50.2, "1e19 per cm³": 47.2, "1e20 per cm³": 33.8, "1e21 per cm³": 14.8}, "defects_per_cm3_that_lower_it_by": {"a tenth": 1.7e+19, "half": 2.6e+20}, "with_1e20_defects_per_cm3": {"fall_at_300_K_percent": 33, "added_thermal_resistivity_at_300_K_m_K_per_kW": 9.8, "conductivity_at_300_K_with_part_of_the_scattering_W_per_m_K": {"the change of mass alone": 41.8, "the change of the bonds alone": 35.0}, "other_conductivities_W_per_m_K": {"at 200 K": {"pure": 81.1, "with_defects": 46.8}, "at 400 K": {"pure": 36.2, "with_defects": 26.6}, "at 600 K": {"pure": 22.3, "with_defects": 18.2}, "with boundaries that limit free paths to 20 nm, at 300 K": {"pure": 20.0, "with_defects": 15.1}, "with boundaries that limit free paths to 100 nm, at 300 K": {"pure": 33.5, "with_defects": 22.4}, "with boundaries that limit free paths to 1000 nm, at 300 K": {"pure": 44.8, "with_defects": 29.0}}, "below_which_half_of_the_heat_is_carried_by_relaxation_times_at_300_K": {"frequency_THz": {"pure": 6.9}, "free_path_nm": {"pure": 30}}, "mean_scattering_rates_of_phonons_at_300_K_per_ns": {"2 THz": {"by_the_defects": 0.86, "by_their_mass_alone": 0.81, "by_their_bonds_alone": 0.26, "in_the_pure_crystal": 55}, "3 THz": {"by_the_defects": 5.2, "by_their_mass_alone": 6.1, "by_their_bonds_alone": 1.8, "in_the_pure_crystal": 150}, "4 THz": {"by_the_defects": 32, "by_their_mass_alone": 39, "by_their_bonds_alone": 8.7, "in_the_pure_crystal": 290}, "6 THz": {"by_the_defects": 170, "by_their_mass_alone": 150, "by_their_bonds_alone": 210, "in_the_pure_crystal": 310}, "8 THz": {"by_the_defects": 170, "by_their_mass_alone": 25, "by_their_bonds_alone": 180, "in_the_pure_crystal": 350}, "12 THz": {"by_the_defects": 240, "by_their_mass_alone": 20, "by_their_bonds_alone": 240, "in_the_pure_crystal": 550}}}, "lowest_resonance": {"frequency_THz": 4.9}, "the_guest's_neighbours": [{"to": "6 Mg", "distance_Å": 2.3, "stretching_constant_eV_per_Å2": 10.0}], "O's_neighbours_in_the_pure_crystal": [{"to": "6 Mg", "distance_Å": 2.1, "stretching_constant_eV_per_Å2": 1.3}], "principal_stiffnesses_against_moving_that_atom_alone_eV_per_Å2": {"Se": [22.2, 22.2, 22.2], "O in the pure crystal": [11.9, 11.9, 11.9]}}}, "agreement": "At 300 K, 1e20 of these defects per cm³ lower the mean conductivity by 32% in r²SCAN, 32% in HSE06 and 33% in PBEsol. So the methods agree closely on the added resistivity, whose largest value is 1.06 times the smallest. Beside that of the O that it replaces, the guest's mean stiffness is 88% higher in r²SCAN, 83% higher in HSE06 and 87% higher in PBEsol. In every method the change of the bonds alone scatters more than that of mass. The lowest resonance is at 5.2 THz in r²SCAN, 5.1 THz in HSE06 and 4.9 THz in PBEsol.", "structure": {"host": {"cell_in_Å": {"r²SCAN": {"a": 4.193}, "HSE06": {"a": 4.197}, "PBEsol": {"a": 4.208}}, "sites_in_r²SCAN": [["Mg", "4a", 0.0, 0.0, 0.0], ["O", "4b", 0.5, 0.5, 0.5]], "starting_structure": "a measured one from the Crystallography Open Database"}, "the_guest's_place_in_r²SCAN_as_fractions_of_the_cell": [0.5, 0.5, 0.5], "nearby_atoms_in_r²SCAN_in_Å_from_the_guest_with_x_along_a_and_y_in_the_plane_of_a_and_b": [["Se", 0.0, 0.0, 0.0], ["Mg", 0.0, 0.0, -2.32], ["Mg", 0.0, -2.32, 0.0], ["Mg", 2.32, 0.0, 0.0], ["Mg", 0.0, 0.0, 2.32], ["Mg", -2.32, 0.0, 0.0], ["Mg", 0.0, 2.32, 0.0], ["O", 2.15, 2.15, 0.0], ["O", -2.15, -2.15, 0.0], ["O", -2.15, 0.0, -2.15], ["O", 0.0, 2.15, -2.15], ["O", 2.15, 0.0, 2.15], ["O", 0.0, -2.15, 2.15], ["O", 2.15, -2.15, 0.0], ["O", 0.0, -2.15, -2.15], ["O", 2.15, 0.0, -2.15], ["O", -2.15, 2.15, 0.0], ["O", -2.15, 0.0, 2.15], ["O", 0.0, 2.15, 2.15]]}, "notes": {"on all the methods": ["These values are for this defect alone, spread at random, with no clusters or precipitates. The higher concentrations may be far more than the crystal can dissolve.", "Spin–orbit coupling is left out.", "In r²SCAN, the added resistivity at 1e20 per cm³ changes by 0.84% without the finest mesh of wavevectors, by relaxation times, and by 2.4% if the second neighbours' own force constants come from the strain alone.", "The pure crystal's own force constants and scattering rates were calculated once beforehand, in 138 core-hours, which the runs below leave out."]}, "run_times": ["r²SCAN relaxation in VASP, 2 runs (64 to 216 atoms): 495 to 1,206 s each on 32 vCPUs (AMD EPYC).", "r²SCAN relaxation in VASP (64 atoms): 45 s on 16 vCPUs (AMD EPYC).", "r²SCAN force constants in VASP (64 atoms): 471 s on 16 vCPUs (AMD EPYC).", "the change in the force constants, and the supercell's stability, 4 runs: 1 to 2 s each on 4 vCPUs (AMD EPYC, Intel Xeon).", "r²SCAN force constants in VASP (216 atoms): 1,794 s on 32 vCPUs (AMD EPYC).", "the T-matrix, and the Boltzmann equation in phono3py, 3 runs: 379 to 516 s each on 16 vCPUs (AMD EPYC, Intel Xeon).", "the scattering's phase shifts, for any resonances, 3 runs: 64 to 83 s each on 16 vCPUs (AMD EPYC, Intel Xeon).", "HSE06 relaxation in VASP (64 atoms): 130 s on 16 vCPUs (Intel Xeon).", "HSE06 force constants in VASP (64 atoms): 690 s on 16 vCPUs (AMD EPYC).", "PBEsol relaxation in VASP (64 atoms): 39 s on 16 vCPUs (Intel Xeon).", "PBEsol force constants in VASP (64 atoms): 120 s on 16 vCPUs (AMD EPYC)."]}